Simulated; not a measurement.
{"formula": "CrP4O12", "space_group": "C2/c", "property": "infrared spectrum", "method": {"name": "PBEsol+U (U = 2.8 eV on Cr), from the harmonic vibrations at Γ and the Born charges", "program": "dft", "known_error": "In our tests of r²SCAN on 200 measured infrared and Raman lines of 41 crystals, half of the frequencies were within 1.6% and nine in ten within 7%, soft ones worst, but no intensity was compared with a measurement; none of those tests was on a magnet or was in PBEsol+U."}, "notes": ["By symmetry, the optical modes are 24Ag + 27Bg, seen in Raman spectra alone; and 23Au + 25Bu, seen in infrared spectra alone.", "Only a few kinds of bond are examined in naming a mode's motion, so it may also stretch others.", "The lines are at their harmonic, transverse frequencies. Stability away from Γ wasn't calculated. Intensities are areas, averaged over directions and for a mole of the formula as it's written. A relative one has the largest as 100, and is null where symmetry forbids the line. Brackets give the direction of the field that is absorbed. Only the main shares of the kinetic energy are given.", "The remaining notes are on the crystal's structure and ground state.", "r²SCAN+U can choose the wrong magnetic order, or give one to a crystal that really has none."], "caution": "Some of these results are doubtful; see the notes after them.", "structure": {"cell": {"a": 9.275, "b": 13.602, "c": 7.417, "beta": 112.25}, "sites": [["Cr", "4e", 0, 0.1335, 0.25], ["P", "8f", 0.0565, 0.3349, 0.0975], ["P", "8f", 0.1364, 0.078, 0.6966], ["O", "4e", 0, 0.3909, 0.25], ["O", "4e", 0, 0.8753, 0.25], ["O", "8f", 0.059, 0.3435, 0.6005], ["O", "8f", 0.1208, 0.0316, 0.1856], ["O", "8f", 0.1122, 0.2326, 0.1805], ["O", "8f", 0.1438, 0.1269, 0.5188], ["O", "8f", 0.2131, 0.3939, 0.123]], "relaxed_in": "r²SCAN+U (U = 1 eV on Cr)", "starting_structure": "a calculated one from the Alexandria database"}, "values": {"infrared_active_lines": 48, "strongest_line_cm-1": null}, "ground_state": {"method": "r²SCAN+U", "program": "dft", "energy_above_hull_meV_per_atom": 74, "magnetic_order": "ferromagnetic"}, "notes_on_the_results": {"notes": ["In r²SCAN+U the gap is under 0.3 eV, so the crystal was relaxed again in PBEsol+U, with a U of 2.8 eV on Cr. These results are for that crystal, and the structure that is given is the one from which it began. The new cell is 2.9% larger, and its gap on the k-mesh is 0.16 eV. In PBEsol+U the least direct gap is only 0.17 eV, under our limit of 0.3 eV, below which the response to a field may not be converged. So the spectrum's numbers are only as calculated, and none but the number of lines counts as a value.", "The second strongest line, at 876 cm⁻¹, is 91% as strong as the strongest, so a small error could make them change places.", "The Born charges, as means over directions and each element's atoms, are 3.45 for Cr, 3.51 for P and −1.46 for O. A line's dipole needn't follow from the mean Born charges, since their principal values run from 2.74 to 4.41 for Cr, from −0.15 to 6.62 for P and from −4.98 to 0.33 for O.", "The remaining notes are on the crystal's structure and ground state.", "In our tests on oxides of tetravalent or pentavalent Cr, so narrow a gap in r²SCAN with a U was typically a quarter of HSE06's. So it may be several times too narrow, though the only one that we could set against measurement was too wide."]}, "run_times": {"this_property": ["PBEsol+U single point, 6 runs (34 atoms, 3×3×3 k-mesh, spin-polarised): 39 to 84 s each on 4 vCPUs (Intel Xeon), summing to 5.5 min.", "PBEsol+U single point, 2 runs (34 atoms, spin-polarised): 26 s (96 k-points) and 28 s (128 k-points) on 16 vCPUs (Intel Xeon).", "PBEsol+U search for the lowest filling of the orbitals (34 atoms, 8 k-points, spin-polarised, light settings): 3.9 min on 4 vCPUs (Intel Xeon).", "PBEsol+U relaxation (34 atoms, 48 k-points, spin-polarised, 8 steps): 46 s on 16 vCPUs (Intel Xeon).", "PBEsol+U single point with band energies, 2 runs (34 atoms, 96 k-points, spin-polarised): 33 s (bands at 24 k-points) and 56 s (bands at 98 k-points) on 16 vCPUs (Intel Xeon).", "PBEsol+U DFPT Γ-point phonons, permittivity and Born charges with their ground state (34 atoms, 96 k-points, further k-points of its own for the field's response, spin-polarised): 26 min on 16 vCPUs (Intel Xeon).", "Together these used 8.5 vCPU-hours."]}}